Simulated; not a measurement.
{"formula": "NaTlCaCl4", "space_group": "Imma", "property": "refractive index and optical absorption", "method": {"name": "r²SCAN+rVV10 by independent particles, moved to HSE06's gap, without excitons, local fields, phonons or spin–orbit coupling", "program": "dft", "known_error": "In our tests on 54 crystals with direct gaps over 1.2 eV, it missed the refractive index measured below the gap by 3% on average, while Abbe numbers were about a quarter too high, and absorption near the edge was often only half the measured."}, "notes": ["The onsets share the error of HSE06's gap. In our tests on ten halides of Tl or Pb, HSE06 without spin–orbit coupling missed the measured gap by 0.3 eV on average, either way.", "In our tests on five halides of Tl or Pb, HSE06's gap with the coupling was 0.4 to 1.0 eV narrower than the measured one.", "Coordinates of k are in the reciprocal axes of the conventional cell.", "The remaining notes are on the crystal's structure and ground state.", "Without spin–orbit coupling, the gap in r²SCAN+rVV10 of a halide of Tl or Pb is typically about 10% too narrow.", "With spin–orbit coupling a gap in r²SCAN+rVV10 is usually too narrow, so it needn't be nearer the real one than the gap without."], "caution": "Some of these results are doubtful; see the notes after them.", "structure": {"cell": {"a": 8.428, "b": 9.609, "c": 10.014}, "sites": [["Na", "4a", 0, 0, 0], ["Tl", "4e", 0, 0.25, 0.686], ["Ca", "4c", 0.25, 0.25, 0.25], ["Cl", "8h", 0, 0.0663, 0.2673], ["Cl", "8i", 0.2036, 0.25, -0.0169]], "relaxed_in": "r²SCAN+rVV10", "starting_structure": "a calculated one from the Alexandria database"}, "values": {"refractive_index_at_long_wavelengths": 1.75, "electronic_permittivity": 3.05, "refractive_index_at_589_nm": 1.78, "refractive_index_at_589_nm_by_polarisation": {"along a": 1.79, "along b": 1.77, "along c": 1.78}, "birefringence_at_long_wavelengths": 0.017, "birefringence_at_589_nm": 0.02, "abbe_number": 30, "onset_of_direct_absorption_at_1_per_μm_eV": 5.37, "onset_above_band_gap_eV": 0.16, "onset_of_direct_absorption_at_10_per_μm_eV": 5.47, "direct_absorption_at_589_nm_per_μm": 0, "efficiency_of_an_ideal_solar_cell_0.5_μm_thick_by_direct_absorption_percent": 0.0}, "ground_state": {"method": "r²SCAN+rVV10", "program": "dft", "energy_above_hull_meV_per_atom": 65, "magnetic_order": "none"}, "notes_on_the_results": {"notes": ["Every transition is moved up by 0.58 eV, which makes the least direct gap 5.37 eV, as in HSE06. The band gap in HSE06 is 5.21 eV, and without phonons nothing is absorbed between the two.", "The transition across r²SCAN+rVV10's least direct gap, at a point near k = (0.19, 0.5, 0.49), is allowed: its Kane energy 2|p|²/m is 1.31 eV, as a mean over polarisations (0.00 along a, 2.0 along b and 2.0 along c).", "The polarisations' onsets lie close together: their spread, from where one reaches 1 per μm to where all do, is 0.05 eV.", "Up to 12 eV, the mean ε₂, smoothed by 0.1 eV, has peaks of 2.4 at 5.9 eV, 5.3 at 7.9 eV and 3.2 at 10.2 eV.", "Spin–orbit coupling, which is left out, narrows the least direct gap by 0.32 eV, and may move the onsets by as much.", "The remaining notes are on the crystal's structure and ground state.", "The crystal's relaxation moved far from the starting structure."]}, "run_times": {"this_property": ["HSE06 single point with band energies (14 atoms, 16 k-points, bands at 7 k-points): 22 s on 16 vCPUs (Intel Xeon).", "r²SCAN+rVV10 single point with independent-particle optics (14 atoms, 45 k-points, 142 bands, k·p interpolation between the k-points): 2.5 min on 4 vCPUs (Intel Xeon).", "r²SCAN+rVV10 single point with independent-particle optics (14 atoms, 45 k-points, 1 k-point for the optics, 50 empty bands): 52 s on 4 vCPUs (Intel Xeon).", "Together these used 19 vCPU-minutes."]}}